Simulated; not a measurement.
{"formula": "TmMoO4Br", "space_group": "P-1", "property": "Bader charges", "method": {"name": "r²SCAN, with Bader's analysis of the density", "program": "our DFT code", "known_error": "In our tests on ten compounds of lanthanides with 4f in the core, our DFT code's charge on the lanthanide was 0.03 to 0.08 e higher than VASP's, and no other element's differed by more."}, "notes": ["Sites are numbered by element in the order of the structure's list, and are given only where an element's atoms differ by 0.05 e or more.", "A Bader charge is not an oxidation state: in a salt it's usually smaller, and in an alloy it also counts how the atoms share the space.", "Our own script averages the atoms' charges, and gives any maximum of the density on a bond between two like atoms of a non-metal or metalloid to those atoms.", "The remaining notes are on the crystal's structure and ground state.", "Tm is calculated as trivalent, with its 4f electrons held in the core, so their moment and levels are left out. Its PAW file is pslibrary's, regenerated with an added f projector that was set by agreement with VASP.", "Tm's empty 4f level may really lie below the conduction band, and narrow the gap.", "The gap in r²SCAN is usually too narrow, unless a real 4f level lies inside it."], "caution": "The crystal's structure or ground state is in some doubt; see the notes after the results.", "values": {"mean_charges_e": {"Tm": 2.26, "Mo": 2.78, "O": -1.08, "Br": -0.7}, "charges_of_unlike_sites_e": {"Tm1": 2.29, "Tm2": 2.22, "O1": -1.19, "O2": -1.08, "O3": -1.17, "O4": -1.03, "O5": -1.07, "O6": -1.05, "O7": -1.03, "O8": -1.04}, "mean_basin_volumes_Å3": {"Tm": 12.8, "Mo": 10.6, "O": 15.5, "Br": 34.6}}, "structure": {"cell": {"a": 6.892, "b": 7.146, "c": 10.703, "alpha": 102.4, "beta": 108.04, "gamma": 95.41}, "sites": [["Tm", "2i", 0.122, 0.334, 0.2344], ["Tm", "2i", 0.1686, 0.0974, 0.7314], ["Mo", "2i", 0.2245, 0.8169, 0.1336], ["Mo", "2i", 0.2715, 0.5838, 0.6265], ["O", "2i", 0.0888, 0.0092, 0.1852], ["O", "2i", 0.1511, 0.6263, 0.199], ["O", "2i", 0.1564, 0.7771, 0.7037], ["O", "2i", 0.1524, 0.7366, 0.9571], ["O", "2i", 0.1666, 0.5018, 0.4478], ["O", "2i", 0.2295, 0.3903, 0.6971], ["O", "2i", 0.4621, 0.3459, 0.3317], ["O", "2i", 0.507, 0.1068, 0.7962], ["Br", "2i", 0.2356, 0.9905, 0.478], ["Br", "2i", 0.314, 0.2789, 0.0163]], "relaxed_in": "r²SCAN", "starting_structure": "a calculated one from the Materials Project"}, "ground_state": {"method": "r²SCAN", "program": "our DFT code", "energy_above_hull_meV_per_atom": 0, "magnetic_order_without_4f_moments": "none"}, "notes_on_the_results": {"notes": ["The remaining notes are on the crystal's structure and ground state.", "Learned potentials relaxed some other structures of this formula and put them higher, and DFT didn't calculate them, so one may still be lower."]}, "run_times": {"this_property": ["Our DFT code, r²SCAN single point with Bader charges (28 atoms, 84 k-points): 31 s on 16 vCPUs (AMD EPYC)."]}}